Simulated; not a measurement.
{"formula": "Sr5Co3F19", "space_group": "Cc", "property": "band gap", "method": {"name": "HSE06, without phonons or spin–orbit coupling", "program": "dft", "known_error": "In our tests on 44 magnetic insulators of 3d metals, HSE06 missed the measured gap, mostly an edge of absorption, by 0.7 eV on average, and was usually too wide."}, "notes": ["Those differ slightly, which adds to the error of any difference between the runs, and can by itself fail a check.", "Excitations within a partly filled d shell can absorb light far below this gap.", "Coordinates of k are in the reciprocal axes of the conventional cell.", "The remaining notes are on the crystal's structure and ground state.", "r²SCAN+U can choose the wrong magnetic order, or give one to a crystal that really has none.", "With a U, an order of the d orbitals can distort a crystal far more than it really does."], "caution": "The crystal's structure or ground state is in some doubt; see the notes after the results.", "values": {"band_gap_eV": 3.75, "gap_type": "direct", "valence_top_at": "zone-boundary point k = (0, 0, 0.5)", "conduction_bottom_at": "zone-boundary point k = (0, 0, 0.5)", "least_direct_gap_eV": 3.75, "sizes_of_the_largest_moments_within_atomic_spheres_μB": {"Co": 3.2, "F": 0.15}}, "structure": {"cell": {"a": 15.747, "b": 14.114, "c": 7.254, "beta": 114.86}, "sites": [["Sr", "4a", 0, 0.027, 0], ["Sr", "4a", 0.0549, 0.2664, 0.7267], ["Sr", "4a", 0.2158, 0.4339, 0.4056], ["Sr", "4a", 0.2552, 0.0653, 0.9484], ["Sr", "4a", 0.4106, 0.2216, 0.5871], ["Co", "4a", 0.1521, 0.1721, 0.3419], ["Co", "4a", 0.3223, 0.3364, 0.0079], ["Co", "4a", 0.4815, 0.0017, 0.4823], ["F", "4a", 0.0325, 0.3845, 0.9634], ["F", "4a", 0.0551, 0.205, 0.0706], ["F", "4a", 0.0578, 0.0968, 0.3547], ["F", "4a", 0.0888, 0.0962, 0.7743], ["F", "4a", 0.1024, 0.4498, 0.6381], ["F", "4a", 0.1043, 0.279, 0.4402], ["F", "4a", 0.176, 0.0658, 0.1951], ["F", "4a", 0.2298, 0.2388, 0.888], ["F", "4a", 0.2309, 0.4035, 0.0758], ["F", "4a", 0.2427, 0.2524, 0.3433], ["F", "4a", 0.2479, 0.1114, 0.5871], ["F", "4a", 0.2817, 0.4184, 0.7822], ["F", "4a", 0.3578, 0.0561, 0.3429], ["F", "4a", 0.3737, 0.383, 0.5134], ["F", "4a", 0.3884, 0.2552, 0.2272], ["F", "4a", 0.4081, 0.4366, 0.1458], ["F", "4a", 0.4131, 0.2867, 0.9069], ["F", "4a", 0.4251, 0.1057, 0.0208], ["F", "4a", 0.4803, 0.0561, 0.736]], "relaxed_in": "r²SCAN+U (U = 2.3 eV on Co)", "starting_structure": "a calculated one from the Materials Cloud three-dimensional crystals database, as copied in the data set Massive Atomic Diversity"}, "ground_state": {"method": "r²SCAN+U", "program": "dft", "energy_above_hull_meV_per_atom": 0, "band_gap_eV": 2.18, "magnetic_order": "antiferromagnetic"}, "notes_on_the_results": {"notes": ["The conduction bands are as low at the zone-boundary point k = (1, 0, −0.5), to within 0.01 eV.", "The remaining notes are on the crystal's structure and ground state.", "The crystal's relaxation began in space group I4/m with 54 atoms in the primitive cell, and didn't keep that symmetry."]}, "run_times": {"this_property": ["HSE06 single point with band energies (54 atoms, 12 k-points, bands at 6 k-points, spin-polarised): 9.6 min on 32 vCPUs (Intel Xeon).", "PBEsol+U single point (54 atoms, 4 k-points, spin-polarised): 73 s on 4 vCPUs (Intel Xeon).", "PBEsol+U single point (54 atoms, 4 k-points, spin-polarised): 26 s on 16 vCPUs (Intel Xeon).", "PBEsol+U search for the lowest filling of the orbitals (54 atoms, 4 k-points, spin-polarised, light settings): 3.8 min on 16 vCPUs (Intel Xeon).", "HSE06 single point with band energies (54 atoms, 12 k-points, bands at 6 k-points, spin-polarised): 61 min on 32 vCPUs (Intel Xeon).", "Together these used 39 vCPU-hours."]}}